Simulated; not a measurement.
{"step": "Ru(EtCp)(dmpd)* + H* → Ru(EtCp)* + Hdmpd*", "abbreviations": {"dmpd": "2,4-dimethylpentadienyl, C7H11", "Hdmpd": "2,4-dimethyl-1,3-pentadiene, C7H12", "EtCp": "ethylcyclopentadienyl, C7H9"}, "face": "Ru(10-11)", "about": "Part of a network of reactions for the thermal atomic layer deposition of Ru on itself. The slab was cut from the crystal at rev-vdW-DF2's lattice (a = 2.711, c = 4.276 Å), and is 6.5 Å thick, with its lowest 50% of atoms held. In rev-vdW-DF2 its surface energy is 10% above that of the lowest face that was tried, (0001). In rev-vdW-DF2's tests of this slab with Cl, CO and an adatom, a finer k-mesh than the energies' moved an energy of adsorption by up to 0.02 eV (1.0%), a wider cell (where the site was the same) by 0.008 eV (0.4%), and more held layers by 0.09 eV (4.8%), where the percentages are of those energies' mean size.", "method": "Plane-wave PAW DFT in our DFT code. rev-vdW-DF2 made the structures and vibrations, from starts that learned potentials proposed, and r²SCAN+rVV10, optB88-vdW and RPBE are single points on those structures. optB88-vdW is close kin to rev-vdW-DF2, so their agreement shows little, and RPBE has no dispersion, so it binds large fragments too weakly. A star marks what is adsorbed. Each fragment is alone in its cell on a clean face, where a film that grows is crowded and rough. Energies are electronic, with no zero-point energy unless they say so. The slab is Ru96, with its lowest 48 atoms held, in a cell of 1.59 nm² by 25 Å, with a dipole correction. Its k-mesh is 2×2 shifted for structures and 2×2 shifted for energies, which are extrapolated from a Gaussian smearing of 0.2 eV. Each energy had a search for lower electronic states. rev-vdW-DF2's also tested for a magnet, and the other methods have spin only where it found one. Wavenumbers are with the slab held still, so by the reduced mass the stretch of a bond to one of its atoms is too low, by up to about half where that atom is much the lighter. Reactants and products are each at their lowest found, and apart, from runs that aren't among those timed here. For a metal complex that any cycle doses, a whole silane, H2, O2, O3 and N2O, that is only among the forms in which it lands from the gas. Atoms count as bonded within 1.22 times the sum of their covalent radii plus 0.1 Å, and hollows of different stacking aren't told apart.", "search": "The learned potential PET-MAD began 64 scans, and refined the lowest. Another learned potential climbed from 32 copies of the lowest tops. DFT tried 1 of the lowest paths, and a lower one may exist. Moves between sites and conformers are taken to be faster than the step. One calculator jumped between all these structures, which is the likely cause of any warning on its trajectory's energy.", "known_errors": ["Against 15 barriers of small molecules on Ru, Rh, Ir and NiAl, derived from measurements (three are those of functionals that match molecular beams, one of them RPBE), the mean absolute error was 0.41 eV (46% of the mean size) in rev-vdW-DF2, 0.50 (55%) in r²SCAN+rVV10, 0.35 (39%) in optB88-vdW and 0.16 (18%) in RPBE. On average rev-vdW-DF2 put the 7 from the gas 0.56 eV (77%) too low, the 5 splittings on the surface 0.29 eV (31%) too low and the 3 recombinations 0.28 eV (22%) too high. In rev-vdW-DF2, 29 differences between them of over 0.2 eV (0.87 on average) were 58% off, and 86% had the right sign. So rev-vdW-DF2 missed our pass mark (0.2 eV and 25%, with differences under 50% off and 85% right in sign). RPBE met it. Trends between faces are barely tested. No measured case had a halogen, a precursor or a large ligand, or was on Mo or a silicide.", "In all 26 whole reactions that were checked against tabulated enthalpies (of metal halides, carbonyls and RuO₄), all four methods put the way from the gaseous precursor to the film too far uphill, by a mean 1.6 to 1.9 eV a molecule (47% to 57% of the mean size). Their spread doesn't show this error, and how it's shared among the steps is unknown.", "A random 162 steps were searched again on PET-MAD alone, about three times as hard and from another seed. In rev-vdW-DF2 its top was over 0.1 eV lower (about 14% of a typical barrier) in 24, and that much higher in 11. Only 10 of the lower ones were converged saddles that lead to the products, and those were at most 0.5 eV lower.", "As a test of the program alone, VASP made r²SCAN+rVV10 single points on the same structures for 1099 steps of smaller fragments without spin. Its barriers differed from our DFT code's by a mean 0.004 eV (0.6% of their mean size), and by at most 0.03."], "outcome": "On the lowest proposed path DFT couldn't converge this step's saddle, so the barrier is only an estimate, which may be too high or too low. The top is no stationary point: DFT relaxed it with its reacting coordinates held where PET-MAD's path was highest, and with springs on any other bond within the adsorbate that was about to part. Its distances from the slab were held too, as a first relaxation slid away from that point or was otherwise unsound. ", "reaction_energy_eV": {"rev-vdW-DF2": -2.82, "r²SCAN+rVV10": -2.9, "optB88-vdW": -2.92, "RPBE": -2.71, "range": "0.21 eV, 7% of their mean size (0.10 eV without RPBE)", "signs": "agree"}, "in_rev-vdW-DF2": {"apart": {"Ru(EtCp)(dmpd)*": "C to 1 Ru (×5)", "H*": "H to 3 Ru", "Ru(EtCp)*": "Ru to 4 Ru", "Hdmpd*": "C to 2 Ru; H to 1 Ru; C to 1 Ru (×3)"}, "at_the_top": {"bonds_to_the_slab_Å": {"C2–Ru(s)": [2.27, 2.38, 2.48], "C5–Ru(s)": [2.19], "C10–Ru(s)": [2.24], "C12–Ru(s)": [2.2], "C13–Ru(s)": [2.16], "H36–Ru(s)": [1.74, 1.8]}, "own_bonds_Å": {"Ru1–C2": 2.43, "Ru1–H4": 1.98, "C2–H4": 1.19, "Ru1–C5": 2.42, "C2–C5": 1.49, "C5–C6": 1.51, "C5–C10": 1.46, "C10–C12": 1.48, "Ru1–C13": 2.38, "C12–C13": 1.45, "Ru1–H15": 1.97, "C12–C16": 1.52, "C20–C24": 1.52, "Ru1–C27": 2.14, "C24–C27": 1.5, "Ru1–C28": 2.14, "C27–C28": 1.44, "Ru1–C30": 2.15, "C28–C30": 1.43, "Ru1–C32": 2.15, "C30–C32": 1.44, "Ru1–C34": 2.14, "C27–C34": 1.45, "C32–C34": 1.43}, "bader_charge_e": -0.42, "bader_charges_e": {"Ru1": 0.61, "C2": -0.33, "C5": -0.16, "C6": 0.04, "C10": -0.1, "C12": -0.08, "C13": -0.27, "C16": 0.02, "C20": 0.01, "C24": 0.07, "C27": -0.07, "C28": -0.1, "C30": -0.1, "C32": -0.09, "C34": -0.1}, "work_function_eV": {"clean": 5.2, "with_it": 3.7}, "d_band_centre_of_the_bonded_atoms_when_clean_eV": -1.38, "largest_move_of_a_slab_atom_Å": 0.23, "structure_Å": "Ru1 0.00 0.00 3.59; C2 -0.95 -1.15 1.67; H3 -2.02 -1.40 1.91; H4 -0.89 0.03 1.83; C5 -0.02 -2.08 2.36; C6 -0.60 -3.26 3.10; H7 -1.57 -3.57 2.66; H8 -0.77 -3.02 4.16; H9 0.07 -4.13 3.05; C10 1.42 -1.99 2.15; H11 1.94 -2.90 2.49; C12 2.29 -0.81 2.21; C13 1.82 0.56 2.16; H14 2.48 1.33 2.56; H15 0.76 0.96 2.05; C16 3.63 -1.05 2.88; H17 4.11 -1.97 2.50; H18 4.33 -0.21 2.70; H19 3.48 -1.17 3.97; C20 -3.13 2.07 2.99; H21 -2.67 1.47 2.16; H22 -3.86 1.41 3.47; H23 -3.68 2.92 2.55; C24 -2.03 2.55 3.93; H25 -2.49 3.15 4.74; H26 -1.35 3.23 3.39; C27 -1.23 1.46 4.56; C28 0.13 1.58 5.03; H29 0.76 2.46 4.90; C30 0.52 0.35 5.65; H31 1.49 0.13 6.10; C32 -0.60 -0.55 5.58; H33 -0.63 -1.57 5.96; C34 -1.67 0.13 4.92; H35 -2.65 -0.29 4.70; H36 0.02 -3.90 0.80; Ru(s) -2.30 -1.88 -0.28; Ru(s) -0.54 0.20 -0.25; Ru(s) 0.34 -2.29 0.21; Ru(s) 2.14 -0.11 0.13; Ru(s) -1.52 -4.40 0.00"}}, "notes": ["Ru(EtCp)(dmpd)* is taken as it lands from the gas, with no full bond from its Ru to the slab. A form with one may be much lower, and may be the one in which it lands on another face.", "Whatever has over nine atoms other than H is in a wider cell than the rest. Each energy is taken against its own cell's clean slab."], "run_times": ["a search for a fragment's poses with the learned potential PET-MAD (131 atoms): 1,392 s on 16 vCPUs (AMD EPYC).", "a search for a step's saddles with the learned potential PET-MAD (132 atoms): 7,059 s on 16 vCPUs (AMD EPYC).", "rev-vdW-DF2 search for a saddle and its ends in our DFT code, with the learned potential PET-MAD choosing the steps (132 atoms): 12,218 s on 16 vCPUs (AMD EPYC).", "rev-vdW-DF2 relaxation of a slab in our DFT code (96 atoms): 107 s on 16 vCPUs (Intel Xeon).", "rev-vdW-DF2 single point on a slab in our DFT code, with a search for lower electronic states, 3 runs (96 to 132 atoms): 45 to 638 s each on 16 vCPUs (AMD EPYC, Intel Xeon).", "r²SCAN+rVV10 single point on a slab in our DFT code, with a search for lower electronic states, 2 runs (96 to 132 atoms): 422 to 878 s each on 16 vCPUs (Intel Xeon).", "optB88-vdW single point on a slab in our DFT code, with a search for lower electronic states, 2 runs (96 to 132 atoms): 58 to 99 s each on 16 vCPUs (AMD EPYC, Intel Xeon).", "RPBE single point on a slab in our DFT code, with a search for lower electronic states, 2 runs (96 to 132 atoms): 39 to 115 s each on 16 vCPUs (AMD EPYC, Intel Xeon).", "searches for saddles and their ends with a learned potential, and not DFT (132 atoms): 30 s on one shared H100.", "rev-vdW-DF2 relaxation of a held top in our DFT code, with the learned potential PET-MAD choosing the steps (132 atoms): 212 s on 16 vCPUs (Intel Xeon).", "rev-vdW-DF2 force constants of an adsorbate by finite differences in our DFT code, 6 runs (132 atoms): 1,787 to 5,271 s each on 16 vCPUs (AMD EPYC, Intel Xeon)."]}